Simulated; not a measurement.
{"formula": "ScGe2", "space_group": "Cmcm", "property": "vacancy", "of": {"defect": "Sc vacancy", "charge": 0}, "method": {"name": "r²SCAN supercell, relaxed in a fixed cell", "program": "dft", "known_error": "In 25 pure metals the vacancy's energy was 0.3 eV from the measured one on average and up to 1.1 eV off; no alloy or metallic compound was checked, and of magnetic compounds only two oxides, whose O vacancies were 0.3 and 0.9 eV too high."}, "notes": ["It is in a supercell of 54 atoms that repeats every 9.5 Å.", "In the compound the chemical potential of Sc is at most its element's, and wherever it is lower, the vacancy costs less by as much."], "structure": {"cell": {"a": 3.862, "b": 15.099, "c": 3.786}, "sites": [["Sc", "4c", 0, 0.103, 0.25], ["Ge", "4c", 0, 0.4444, 0.25], ["Ge", "4c", 0, 0.7482, 0.25]], "relaxed_in": "r²SCAN", "starting_structure": "a calculated one from the Materials Project"}, "values": {"formation_energy_with_its_atom_put_in_its_element_eV": 3.93, "the_same_with_no_atom_moved_eV": 4.1, "element_as": "hcp Sc (space group P6_3/mmc, ferromagnetic in r²SCAN, unlike the real metal; the moments lower it by about 40 meV per atom)", "change_of_net_moment_muB": 0.0}, "ground_state": {"method": "r²SCAN", "program": "dft", "energy_above_hull_meV_per_atom": 21, "magnetic_order": "none"}, "notes_on_the_results": {"notes": ["Relaxing moves the nearest atoms: 10 Ge by 0.02 to 0.14 Å inwards.", "The final run's finer k-points raised the vacancy's energy by 0.23 eV, which is included. A learned potential (PET-OMat) gave DFT its first guess, and found no other low minimum by pushing the atoms around this vacancy.", "The remaining notes are on the crystal's structure and ground state.", "An estimate puts this formula's other structure higher. It rests on a stored DFT result in the DFT code's r²SCAN."]}, "run_times": {"this_property": ["The learned potential PET-OMat, relaxations of a supercell with a vacancy (53 atoms, 1 defect position): 41 s on 16 vCPUs (AMD EPYC).", "r²SCAN relaxation in a fixed cell, 2 runs (16 k-points, 4 steps): 41 s (53 atoms) and 41 s (54 atoms) on 16 vCPUs (AMD EPYC).", "r²SCAN single point, 4 runs (53 atoms): from 26 s (16 k-points) to 2.2 min (144 k-points) on 16 vCPUs (AMD EPYC), summing to 4.2 min.", "r²SCAN single point, 2 runs (6 atoms): 5 s (144 k-points) and 15 s (1,296 k-points) on 4 vCPUs (AMD EPYC).", "Together these used 1.7 vCPU-hours.", "Its runs, timed or not, include those on the perfect crystal, but not any shared ones behind its element's energy."]}}